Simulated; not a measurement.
{"formula": "U2Al3C4", "space_group": "P6_3/mmc", "property": "magnetic ordering temperature, exchange couplings and magnons", "method": {"name": "r²SCAN linear response, with a classical Monte Carlo", "program": "The DFT code and UppASD 6.0.2"}, "notes": ["The spins are turned slightly, with all the electrons free to relax, and the energy is mapped on E = −Σ J e·e over pairs of unit vectors, so a positive J favours parallel spins.", "The response is on a k-mesh of 675 points, with 192 empty bands and a smearing of 0.1 eV.", "The Curie–Weiss temperature is much rougher than an ordering temperature, and can have the wrong sign where couplings compete.", "The remaining notes are on the crystal's structure and ground state.", "A partly filled 5f shell has several states in r²SCAN, and a calculation can end in one that is up to 0.1 eV per atom above the lowest, with another gap and another ranking of the magnetic orders. In our tests, r²SCAN's volumes for metals with moments on uranium ran from 4% too small to 7% too large. In our tests against measurement, r²SCAN bound uranium's carbides too weakly, by 0.05 to 0.3 eV per atom, and most where they have least carbon.", "DFT can miss strong correlation in the 5f bands of uranium, so the real states at the Fermi level may be quite different.", "r²SCAN can give a metal moments that are too large, or that the real one lacks, and can choose the wrong order."], "caution": "Some of these results are doubtful; see the notes after them.", "values": {"neel_temperature_K": null}, "structure": {"cell": {"a": 3.414, "c": 23.61}, "sites": [["U", "4f", "1/3", "2/3", 0.5635], ["Al", "2c", "1/3", "2/3", 0.25], ["Al", "4e", 0, 0, 0.165], ["C", "2a", 0, 0, 0], ["C", "2b", 0, 0, 0.25], ["C", "4f", "1/3", "2/3", 0.1358]], "relaxed_in": "r²SCAN", "starting_structure": "a calculated one from the Materials Project"}, "ground_state": {"method": "r²SCAN", "program": "dft", "energy_above_hull_meV_per_atom": 20, "magnetic_order": "antiferromagnetic"}, "notes_on_the_results": {"notes": ["Because of the f moments of U, none of the figures below is given as a value.", "In this calculation it is a metal. Its spins are U 1.95 μB, with what they induce around them. Spin–orbit coupling is left out, and the functional describes the f moments of U badly, so what follows may be far from the truth.", "The chief couplings in meV, each with the first atom's number of such neighbours and how their spins lie: U–U +37.4 (6 at 3.41 Å, parallel), −12.3 (3 at 3.59 Å, opposed), −5.4 (3 at 4.95 Å, opposed), −3.4 (6 at 5.91 Å, parallel), −1.8 (6 at 6.83 Å, parallel), +0.01 (6 at 9.44 Å, opposed).", "All of one atom's couplings add up to: U +252 meV. In such a sum each counts as positive where it favours this order. The model fades them out between 7 and 14 Å, and each sum is of the faded ones, though the chief couplings are given whole. In the model, parallel spins lie 53 meV per spin above this order, with the structure held.", "This order isn't quite stable in the model, but cooling it in UppASD finds nothing that is lower by a thousandth of its energy.", "In a classical Monte Carlo (UppASD) it orders at 578 K, against 977 K in mean field. In one direction its order has next to no stiffness, since its layers or chains are hardly coupled or since couplings cancel, and a lone layer or chain of such spins never quite orders. So the Monte Carlo's figure is only an estimate: the temperature at which the order spreads across the finite sample that was simulated, or across one of its layers. Whether and where the real crystal orders would depend on its anisotropy and on quantum fluctuations, which are left out. The Curie–Weiss temperature is +568 K.", "Magnons, by UppASD's linear spin-wave theory without anisotropy: their band is 393 meV wide, and long waves travel at 38 km/s in the fastest direction. The long waves' speed in the slowest direction couldn't be settled. The higher magnons would be broadened by the electrons' spin flips.", "The remaining notes are on the crystal's structure and ground state.", "The crystal's relaxation began in space group P6_3mc with 18 atoms in the primitive cell, and ended within 0.03 Å of the higher symmetry of space group P6_3/mmc.", "The ground state's moments on uranium are the spins alone, without the orbital moments that spin–orbit coupling brings. The real moments on uranium, and their order, may be quite different, and in many such metals they vanish."]}, "run_times": {"this_property": ["r²SCAN single point (18 atoms, 128 k-points, spin-polarised, light settings): 49 s on 4 vCPUs (AMD EPYC).", "r²SCAN single point with exchange couplings (18 atoms, 675 k-points, spin-polarised): 20 min on 32 vCPUs (AMD EPYC).", "UppASD, classical Heisenberg Monte Carlo temperature scan with the model's ground state and spin waves (4 spins and 374 couplings per cell, supercells of some thousands of spins): 47 s on 16 vCPUs (Intel Xeon).", "Together these used 11 vCPU-hours."]}}